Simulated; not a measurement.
{"formula": "Cu6Zn8Si", "space_group": "R-3", "property": "optical response and colour of a metal", "method": {"name": "r²SCAN", "program": "dft", "known_error": "In our tests on 21 metals, its reflectance near 633 nm missed the measured one by 4 percentage points in the median, but by 19 to 28 in copper, TiN and AuAl₂, and in an earlier test by 38 in VN."}, "notes": ["The spectrum is that of independent particles, without local fields or spin–orbit coupling. The free electrons' damping isn't calculated, but taken as 0.1 eV. The transitions between bands are smeared by 0.1 eV, and their lifetimes, which would smooth peaks and dips, are left out.", "A reflectance is a flat surface's at normal incidence, and the colour is that of its mirror reflection in daylight. They and ε are means over polarisations. The film is free-standing and has that mean ε, and the sunlight is AM1.5G. The sphere is far smaller than the wavelength, and a value for a range is a mean over photon energy. The dip is the lowest clear local minimum from 390 to 750 nm, and its place is only rough.", "r²SCAN puts the filled d bands of Cu too high, so any transitions from them begin too low, in a true metal by some tenths of an eV.", "The lowest plasmon is taken as the first energy at which ε₁ rises through zero with an ε₂ under 2, or under 5 if that zero is sharp. The strongest peak of energy loss can lie far higher. Over 8 eV ε₁ often grazes zero, so the plasmon can be many eV wide, and another zero could have counted. Its energy hasn't been tested against measurement."], "values": {"unscreened_plasma_energy_of_free_electrons_eV": 5.96, "least_unscreened_plasma_energy_over_polarisations_eV": 5.09, "polarisation_of_plasmon_and_onset": "across c", "lowest_plasmon_eV": 13.7, "interband_onset_eV": null, "reflectance_percent": {"450 nm": 56, "550 nm": 66, "633 nm": 71, "650 nm": 72}, "permittivity_at_633_nm": {"ε1": -14, "ε2": 18}, "dip_in_reflectance": {"wavelength_nm": 430, "reflectance_percent": 55}, "interband_ε2": {"0.5 eV": 140, "0.75 eV": 46, "1 eV": 27, "1.25 eV": 24, "1.5 eV": 21, "2 eV": 17, "3 eV": 13, "5 eV": 5.7}, "plasmonic_quality_−ε1/ε2_at_633_nm": 0.8, "colour_CIELAB": {"L*": 85, "a*": 1, "b*": 9, "C*": 9}, "sunlight_absorbed_by_an_opaque_piece_percent": 28, "daylight_through_a_10_nm_film_percent": 27, "width_of_hyperbolic_range_eV": 0.0, "absorption_of_a_small_sphere_in_water_um2_per_um3": {"400 to 700 nm": 17, "700 to 1350 nm": 3.6}, "mean_interband_ε2_from_800_to_2500_nm": 41}, "structure": {"cell": {"a": 6.968, "c": 14.961}, "sites": [["Cu", "18f", 0.0012, 0.3265, 0.0453], ["Zn", "6c", 0, 0, 0.3309], ["Zn", "18f", 0.0019, 0.3426, 0.8775], ["Si", "3a", 0, 0, 0]], "relaxed_in": "r²SCAN", "starting_structure": "a calculated one from the Alexandria database"}, "ground_state": {"method": "r²SCAN", "program": "dft", "energy_above_hull_meV_per_atom": 70, "magnetic_order": "none"}, "notes_on_the_results": {"notes": ["The free electrons' plasma energy is 5.96 eV (6.4 across c and 5.1 along c). The plasmon is given for light polarised across c, where the crystal conducts best. With the transitions between bands, the lowest plasmon lies at 13.70 eV, where that polarisation's ε₁ rises through zero and ε₂, with the free electrons' part, is 0.93.", "For light polarised across c, the ε₂ of the transitions between bands is already over 1 at 0.3 eV, the lowest energy that is looked at, so no onset is given. A clear window, in which it stays under 1 just above the plasmon, is looked for only where the plasmon lies under 5 eV.", "At 633 nm, by axis, ε is −17 + 15i across c and −9.1 + 23i along c. Depending on the polarisation, it reflects 75% across c and 64% along c, a contrast of 11 points.", "The absorption of a small sphere of it in water has no strong, clear peak between 0.5 and 5 eV, but rises to 93 μm² per μm³ by 5 eV. The sphere's plasmon needs ε₁ near −3.5 and a small ε₂."]}, "run_times": {"this_property": ["r²SCAN single point with independent-particle optics (15 atoms, 7×7×7 k-mesh, 174 bands, k·p interpolation between the k-points): 82 s on 16 vCPUs (Intel Xeon)."]}}